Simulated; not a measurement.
{"title": "On CoCl₂(10-14) with one added CoCl₂ unit, one Co atom takes 1 H in exchange for the surface's halide", "sort": "ligand exchange", "process": "A model of a step in thermal atomic layer etching. Materials and reagents are varied systematically, so this pair needn't be a known or workable etch.", "surface": "CoCl₂(10-14) with one added CoCl₂ unit. The reacting atom is the added Co. As prepared it has 4 Cl as neighbours, of which 1 Cl is terminal. But the starting surface here is a rebuilt form that a search found, 0.15 eV below the prepared one in r²SCAN+rVV10, in which the Co atom has moved 2.9 Å and has 4 Cl as neighbours.", "notation": "Each energy is that of its equation's right side less the left, so it's negative where energy is released. What isn't in square brackets is a gas.", "series": [{"series": "On chlorides, heavier halides and chlorinated surfaces, a metal atom takes 1 H in exchange for the surface's halide", "what_changes": "the surface", "here": "CoCl₂(10-14) with one added CoCl₂ unit"}, {"series": "On CoCl₂(10-14) with one added CoCl₂ unit, one Co atom takes 1 of an anionic ligand in exchange for the surface's halide", "what_changes": "the ligand", "here": "H"}, {"series": "On CoCl₂(10-14) with one added CoCl₂ unit, one Co atom takes one H after another", "what_changes": "their number", "here": 1}], "method": {"slab": "The slab was cut from the crystal, at r²SCAN+rVV10's lattice, as a stoichiometric and nonpolar one whose ending the learned potential PET-MAD chose. Both its sides were relaxed in r²SCAN+rVV10 before its lowest atoms were held. One formula unit was then put on top, in the lowest place that the potential found, as a model of a rough surface. Its ions start in high spin, all parallel. The searches for lower electronic states keep that order, and no Hubbard U is used. For this record DFT relaxed all but the 18 held atoms of the slab's 75 (Co₂₅Cl₅₀), in a periodic cell of 12.70 by 12.70 Å at 67° (1.49 nm²) that is 30 Å high.", "dft": "Plane-wave PAW DFT in our DFT code, with a cutoff of 570 eV (around which the plane waves fade out), the Γ point alone, Gaussian smearing of 0.02 eV and a dipole correction. Each gas is one molecule in a box, at the same cutoff. Structures were converged on r²SCAN+rVV10's own forces, to 0.03 eV/Å unless a doubt says otherwise, by our optimiser, in which a learned potential only chooses the next point. Each energy is then a single point with a search for lower electronic states, magnetic ones included. The values in HSE06-D3(BJ), rev-vdW-DF2, RPBE and ωB97M-V are such single points on r²SCAN+rVV10's structures, and not those methods' own minima or saddles. RPBE has no dispersion term, so can put a state that dispersion binds, as it does a large adsorbed molecule, far too high.", "search": "Each changed surface was searched with the potential PET-MAD-S 1.6, learned from r²SCAN without spin, with D3(BJ) added, in 288 to 480 relaxations from random starts, short hot dynamics, ligands placed anew and hops of anions. That potential was shown Mg in place of Co, and Zn for the reacting atom, and in a second search Co itself there, for low spin. The lowest forms were then annealed and ranked again by a second learned potential, for further starts. Only forms in which every ligand is whole and bonded to the reacting atom, and no other metal atom has moved by over 1.6 Å, were counted. Those counts include a deeper search, from new starts and with more moves of anions, for the surface without its Co atom and 2 Cl. The vacancy was also searched without the limit on moves, which gained 0.1 eV at most. More starts were then made from these states' forms and their relatives' (with other ligands, or more or fewer, on this slab or a like one), and most were first relaxed and ranked with a second learned potential. Such a start led DFT to the given form of [the starting surface]. This record's counts and times leave out that ranking, and the starts that weren't kept. Molecules' shapes and spins were searched with the learned potential OrbMol-v2. DFT relaxed the lowest one or few of each, and its own lowest is given. A lower form may exist.", "crystal": "The bulk crystal is CoCl₂ in the space group R-3m, relaxed in r²SCAN+rVV10, with a 7×7×7 mesh of k-points. It starts as a ferromagnet, and its largest moment in μB ends at 2.7 in HSE06-D3(BJ), 2.5 in RPBE, 2.5 in rev-vdW-DF2, 2.6 in r²SCAN+rVV10 and 2.7 in ωB97M-V."}, "known_errors": ["This sort missed our check against the temperatures at which chlorosilanes and TiCl₄ begin to etch fluoride powders, which tests only an order. Over 17 cases, the energy of an atom's whole removal from one flat face in r²SCAN+rVV10 put 28 of 38 like pairs (74%) in the measured order, where the mark was 75% and chance gives 50%. Those cases rest on seven slabs, and no other ligand or sort of surface was tested.", "A search with twice the effort and another seed led DFT to a form of one of the changed surfaces over 0.1 eV lower in 11 of 46 repeated cases (by up to 1.33 eV). Those repeats were made without any deeper search. On halides, slabs with 1.5 to 2.1 times the atoms changed 12 cases' energies by 0.076 eV on average (2.1% of their mean size), and by at most 0.22. VASP, on the same structures and where it found the same total moments, changed 26 cases' energies by 0.035 eV on average (1.3% of their mean size), and by at most 0.18. A finer k-mesh changed 24 cases' energies by 0.007 eV on average (0.2% of their mean size), and by at most 0.08.", "With two or more ligands on the atom, one search alone can miss a far lower form. ", "Molecules and crystals passed our check of the changes between like cases, against measured or tabulated enthalpies, which include the vibrations that these energies lack. r²SCAN+rVV10's mean errors, with their shares of the enthalpies' mean size, were 0.17 eV (5%) for 19 sublimations of halides, 0.10 eV (9%) for 13 gaseous dimers and adducts, 0.31 eV (33%) for 9 gas reactions that each exchange two to four F for Cl (half of it from InF₃ alone) and 0.33 eV (35%) for 4 reactions that form gaseous acetylacetonates. In the first two groups its values mostly lie above the enthalpies. On r²SCAN+rVV10's structures the four shares were 4, 8, 50 and 52% in HSE06-D3(BJ); 11, 10, 39 and 46% in rev-vdW-DF2; 43, 42, 41 and 53% in RPBE; 4, 5, 35 and 24% in ωB97M-V.", "Energies are electronic ones, extrapolated to no smearing, with no zero-point, thermal or entropy terms and no spin–orbit coupling. They hold for this slab and coverage, and the slab's size wasn't varied for this case.", "These are differences between minima. No barrier was calculated, nor any decomposition of the ligands, and each gas is the one written molecule, though some would condense or form larger ones."], "doubts": ["Some of these results are doubtful; see the notes after them."], "values": [{"quantity": "energy to take up the last ligand from its acid", "definition": "[the starting surface] + H₂ → [the surface with 1 H on its Co atom and 1 Cl fewer] + HCl", "eV": {"r²SCAN+rVV10": 1.32, "HSE06-D3(BJ)": 1.38, "rev-vdW-DF2": 1.03, "RPBE": 0.88, "ωB97M-V": 1.44}, "agreement": "The 4 methods with dispersion agree on the sign, and span 0.41 eV, or 31% of r²SCAN+rVV10's value. RPBE, without dispersion, has the same sign as r²SCAN+rVV10."}, {"quantity": "energy for the atom to leave with its ligands", "definition": "[the surface with 1 H on its Co atom and 1 Cl fewer] → [the surface without its Co atom and 2 Cl] + CoHCl", "eV": {"r²SCAN+rVV10": 1.95, "HSE06-D3(BJ)": 1.58, "rev-vdW-DF2": 2.11, "RPBE": 1.08, "ωB97M-V": 1.47}, "agreement": "The 4 methods with dispersion agree on the sign, and span 0.64 eV, or 33% of r²SCAN+rVV10's value. RPBE, without dispersion, has the same sign as r²SCAN+rVV10."}, {"quantity": "energy for the atom to leave as its plain halide", "definition": "[the starting surface] → [the surface without its Co atom and 2 Cl] + CoCl₂", "eV": {"r²SCAN+rVV10": 1.56, "HSE06-D3(BJ)": 1.38, "rev-vdW-DF2": 1.44, "RPBE": 0.37, "ωB97M-V": 1.33}, "agreement": "The 4 methods with dispersion agree on the sign, and span 0.23 eV, or 15% of r²SCAN+rVV10's value. RPBE, without dispersion, has the same sign as r²SCAN+rVV10."}, {"quantity": "energy of the whole removal from this site", "definition": "[the starting surface] + H₂ → [the surface without its Co atom and 2 Cl] + CoHCl + HCl", "eV": {"r²SCAN+rVV10": 3.27, "HSE06-D3(BJ)": 2.96, "rev-vdW-DF2": 3.14, "RPBE": 1.96, "ωB97M-V": 2.9}, "agreement": "The 4 methods with dispersion agree on the sign, and span 0.37 eV, or 11% of r²SCAN+rVV10's value. RPBE, without dispersion, has the same sign as r²SCAN+rVV10."}, {"quantity": "energy of the whole removal from the bulk crystal", "definition": "[one Co atom's share of the bulk crystal] + H₂ → CoHCl + HCl", "eV": {"r²SCAN+rVV10": 4.02, "HSE06-D3(BJ)": 3.93, "rev-vdW-DF2": 3.59, "RPBE": 2.36, "ωB97M-V": 3.95}, "agreement": "The 4 methods with dispersion agree on the sign, and span 0.43 eV, or 11% of r²SCAN+rVV10's value. RPBE, without dispersion, has the same sign as r²SCAN+rVV10."}], "notes": ["With 1 H, the Co atom has moved 3.8 Å from its place in the rebuilt surface.", "In rev-vdW-DF2 a slab has next to no gap where r²SCAN+rVV10 gives it one, so those values are less sure.", "HSE06-D3(BJ)'s values are less sure, since the program warned of the starting surface, the surface with 1 H on its Co atom and 1 Cl fewer and the surface without its Co atom and 2 Cl (dispersion reference change).", "rev-vdW-DF2's values are less sure, since the program warned of the surface with 1 H on its Co atom and 1 Cl fewer (lower energy magnetic state)."], "states": {"about": "All of these are r²SCAN+rVV10's, unless a key names another method. An atom's number is its place in the cell, and a bonded neighbour is any atom within about 1.3 times the sum of the covalent radii. Atoms' moments are Hirshfeld's. A slab's gap and edges are those of the whole thin slab at its k-points, surface states and underside included, so they aren't the material's own. Where a molecule has no bound empty level, its LUMO is a state of its box. The dipole is the whole cell's, and is positive where its positive end is on top. Numbers differ from state to state. Positions are those of the reacting atom, its ligands and their bonded neighbours, or of the atoms around a vacancy, with the vacuum along +z.", "each": [{"state": "the starting surface", "formula": "Co₂₅Cl₅₀", "other_starts_relaxed_by_dft_lie_higher_by_eV": [0.15], "bonded_neighbours_Å": {"Co73": "Cl74 2.19, Cl75 2.19, Cl63 2.30, Cl45 2.39"}, "bonds_that_tie_it_to_the_surface_Å": {"Co73": [2.19, 2.19, 2.3, 2.39]}, "bader_charges_e": {"Co73": 1.1}, "moments_muB": {"cell": 75.0, "Co73": 2.51, "sizes on the other Co": "2.62 to 2.64"}, "gap_eV": {"r²SCAN+rVV10": 1.24, "HSE06-D3(BJ)": 3.71}, "band_edges_from_the_vacuum_eV": {"r²SCAN+rVV10": {"highest_filled": -6.59, "lowest_empty": -5.35}, "HSE06-D3(BJ)": {"highest_filled": -7.79, "lowest_empty": -4.08}}, "dipole_e_Å": -0.15, "positions_Å": "Cl45 9.24 -4.32 13.93; Cl63 7.39 -1.58 14.16; Co73 8.33 -3.00 15.70; Cl74 10.11 -1.91 16.36; Cl75 6.64 -4.23 16.36"}, {"state": "the surface with 1 H on its Co atom and 1 Cl fewer", "formula": "Co₂₅HCl₄₉", "other_starts_relaxed_by_dft_lie_higher_by_eV": [0.0, 0.34, 0.34, 0.34, 0.72, 0.72, 1.02], "bonded_neighbours_Å": {"Co72": "H75 1.64, Cl74 2.21, Cl61 2.30, Cl73 2.37"}, "bonds_that_tie_it_to_the_surface_Å": {"Co72": [2.21, 2.3, 2.37]}, "ligands'_bonds_to_metal_atoms_Å": ["H: H75–Co10 1.75, H75–Co72 1.64"], "rise_from_its_starting_place_Å": -0.29, "bader_charges_e": {"Co72": 0.98, "H75": -0.4}, "moments_muB": {"cell": 75.0, "Co72": 2.56, "sizes on the other Co": "2.62 to 2.65"}, "gap_eV": {"r²SCAN+rVV10": 1.34, "HSE06-D3(BJ)": 3.33}, "band_edges_from_the_vacuum_eV": {"r²SCAN+rVV10": {"highest_filled": -6.61, "lowest_empty": -5.27}, "HSE06-D3(BJ)": {"highest_filled": -7.47, "lowest_empty": -4.14}}, "dipole_e_Å": -0.07, "positions_Å": "Co10 12.81 0.37 13.88; Cl61 10.28 0.44 13.94; Co72 11.48 -0.87 15.41; Cl73 12.06 -2.54 13.84; Cl74 9.83 -2.02 16.33; H75 12.85 0.01 15.59"}, {"state": "H₂", "formula": "H₂", "bonded_neighbours_Å": {"H1": "H2 0.74"}, "bader_charges_e": {"H1": 0.0, "H2": 0.0}}, {"state": "HCl", "formula": "HCl", "bonded_neighbours_Å": {"H1": "Cl2 1.28"}, "bader_charges_e": {"H1": 0.29, "Cl2": -0.29}}, {"state": "the surface without its Co atom and 2 Cl", "formula": "Co₂₄Cl₄₈", "other_starts_relaxed_by_dft_lie_higher_by_eV": [1.27], "bonded_neighbours_Å": {"Cl62": "Co15 2.32, Co17 2.32", "Cl45": "Co7 2.42, Co17 2.49, Co15 2.49", "Co17": "Cl62 2.32, Cl63 2.32, Cl47 2.35, Cl49 2.49, Cl45 2.49", "Co15": "Cl62 2.32, Cl72 2.32, Cl44 2.35, Cl60 2.49, Cl45 2.49", "Cl72": "Co10 2.32, Co15 2.32", "Co10": "Cl61 2.32, Cl72 2.32, Cl58 2.35, Cl60 2.49, Cl59 2.49"}, "moments_muB": {"cell": 72.0, "sizes on the other Co": "2.62 to 2.64"}, "gap_eV": {"r²SCAN+rVV10": 1.56, "HSE06-D3(BJ)": 3.9}, "dipole_e_Å": 0.01, "positions_Å": "Co10 17.50 11.90 13.64; Co15 14.56 9.95 13.64; Co17 11.62 8.00 13.64; Cl45 14.06 7.51 13.74; Cl62 12.31 10.15 14.15; Cl72 15.25 12.10 14.15"}, {"state": "CoHCl", "formula": "CoHCl", "other_starts_relaxed_by_dft_lie_higher_by_eV": [0.0], "bonded_neighbours_Å": {"Co1": "H2 1.54, Cl3 2.09"}, "bader_charges_e": {"Co1": 0.91, "H2": -0.34, "Cl3": -0.57}, "moments_muB": {"molecule": 3.0, "Co1": 2.76, "Cl3": 0.19}, "homo_lumo_gap_eV": {"r²SCAN+rVV10": 1.88, "HSE06-D3(BJ)": 4.17}, "positions_Å": "Co1 7.79 7.73 8.14; H2 7.02 6.52 7.58; Cl3 9.11 9.32 7.86"}, {"state": "CoCl₂", "formula": "CoCl₂", "bonded_neighbours_Å": {"Co1": "Cl2 2.06, Cl3 2.06"}, "bader_charges_e": {"Co1": 1.06, "Cl3": -0.53}, "moments_muB": {"molecule": 3.0, "Co1": 2.58, "Cl2": 0.21, "Cl3": 0.21}}]}, "notes_on_the_results": {"doubts": ["The relaxation of CoHCl ran out of steps, with a largest force of 0.04 eV/Å."]}, "run_times": ["r²SCAN+rVV10 relaxation in our DFT code, with the learned potential PET-MAD choosing the steps, 15 runs (72 to 75 atoms): 349 to 1,678 s each on 16 vCPUs (AMD EPYC, AMD EPYC 9755, Intel Xeon).", "r²SCAN+rVV10 single point in our DFT code, with a search for lower electronic states, 15 runs (72 to 75 atoms): 265 to 1,274 s each on 16 vCPUs (AMD EPYC, AMD EPYC 9755, Intel Xeon, Intel Xeon 6975P-C).", "search for low forms with the learned potential PET-MAD and D3(BJ), 6 runs (72 to 75 atoms): 466 to 1,332 s each on 16 vCPUs (AMD EPYC, Intel Xeon).", "search for low forms with the learned potential PET-MAD and D3(BJ) (75 atoms): 936 s on 32 vCPUs (AMD EPYC).", "rev-vdW-DF2 single point in our DFT code, with a search for lower electronic states, 4 runs (72 to 75 atoms): 110 to 640 s each on 16 vCPUs (AMD EPYC, AMD EPYC 9755).", "RPBE single point in our DFT code, with a search for lower electronic states, 4 runs (72 to 75 atoms): 76 to 450 s each on 16 vCPUs (AMD EPYC, AMD EPYC 9755, Intel Xeon).", "HSE06-D3(BJ) single point in our DFT code, with a search for lower electronic states, 4 runs (72 to 75 atoms): 45 to 71 s each on one H100.", "ωB97M-V single point in our DFT code, with a search for lower electronic states, 3 runs (72 to 75 atoms): 137 to 149 s each on one H100.", "anneals by molecular dynamics, and relaxations with a learned potential, and not DFT, 3 runs (72 to 75 atoms): 70 to 110 s each on one shared H100.", "search for a molecule's low forms with the learned potential OrbMol-v2, 4 runs (2 to 3 atoms): 9 to 28 s each on 8 vCPUs (AMD EPYC).", "r²SCAN+rVV10 relaxation of a molecule in our DFT code, with the learned potential OrbMol-v2 choosing the steps, 6 runs (2 to 3 atoms): 10 to 1,528 s each on 16 vCPUs (AMD EPYC, Intel Xeon).", "r²SCAN+rVV10 single point of a molecule in our DFT code, with a search for lower electronic states, 5 runs (2 to 3 atoms): 37 to 471 s each on 8 vCPUs (AMD EPYC, Intel Xeon).", "rev-vdW-DF2 single point of a molecule in our DFT code, with a search for lower electronic states, 4 runs (2 to 3 atoms): 16 to 197 s each on 8 vCPUs (AMD EPYC, Intel Xeon).", "RPBE single point of a molecule in our DFT code, with a search for lower electronic states, 4 runs (2 to 3 atoms): 8 to 94 s each on 8 vCPUs (AMD EPYC, Intel Xeon).", "HSE06-D3(BJ) single point of a molecule in our DFT code, with a search for lower electronic states, 2 runs (2 atoms): 17 to 20 s each on 8 vCPUs (AMD EPYC).", "ωB97M-V single point of a molecule in our DFT code, with a search for lower electronic states, 2 runs (2 atoms): 60 to 71 s each on 8 vCPUs (AMD EPYC).", "ωB97M-V single point in our DFT code, with a search for lower electronic states (72 atoms): 126 s on one H200.", "HSE06-D3(BJ) single point of a molecule in our DFT code, with a search for lower electronic states (3 atoms): 90 s on 16 vCPUs (AMD EPYC).", "ωB97M-V single point of a molecule in our DFT code, with a search for lower electronic states (3 atoms): 1,036 s on 16 vCPUs (Intel Xeon).", "HSE06-D3(BJ) single point of a molecule in our DFT code, with a search for lower electronic states (3 atoms): 17 s on one H200.", "ωB97M-V single point of a molecule in our DFT code, with a search for lower electronic states (3 atoms): 27 s on one H200.", "r²SCAN+rVV10 single point of the bulk crystal in our DFT code, with a search for lower electronic states (3 atoms): 8 s on 16 vCPUs (AMD EPYC).", "rev-vdW-DF2 single point of the bulk crystal in our DFT code, with a search for lower electronic states (3 atoms): 6 s on 16 vCPUs (AMD EPYC).", "RPBE single point of the bulk crystal in our DFT code, with a search for lower electronic states (3 atoms): 6 s on 16 vCPUs (AMD EPYC).", "HSE06-D3(BJ) single point of the bulk crystal in our DFT code, with a search for lower electronic states (3 atoms): 100 s on 16 vCPUs (AMD EPYC).", "ωB97M-V single point of the bulk crystal in our DFT code, with a search for lower electronic states (3 atoms): 30 s on one H200."]}